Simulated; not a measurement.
{"formula": "(C12H10O4N2)Cl2", "space_group": "C2", "property": "electric field gradients and quadrupole couplings", "method": {"name": "r²SCAN+rVV10", "program": "dft", "known_error": "In our tests on 74 crystals, 83 quadrupole couplings of various elements lay typically 10% from the measured ones, and within 25% four times in five, though small ones can be far off."}, "notes": ["The gradients are for atoms at rest. Vzz is the tensor's principal value of largest size. A coupling is the size of eQVzz/h, for the isotope's tabulated quadrupole moment Q (Stone, IAEA, INDC(NDS)-0833, 2021). A site's number counts its element's sites in the structure's order.", "Our tests had no ²H, and no ¹⁴N in a molecule. Where water or a CH₃, NH₃ or NH₄ group turns, a measured coupling is an average, and can be far smaller.", "The remaining notes are on the crystal's structure and ground state.", "In a crystal of molecules, the gap in r²SCAN+rVV10 was typically 35 to 45% narrower than by G₀W₀ in our tests."], "caution": "Some of these results are doubtful; see the notes after them.", "structure": {"cell": {"a": 12.759, "b": 5.944, "c": 8.494, "beta": 99.13}, "sites": [["C", "4c", 0.0213, 0, 0.3049], ["C", "4c", 0.033, 0.1483, 0.4351], ["C", "4c", 0.057, 0.8134, 0.7096], ["C", "4c", 0.0808, 0.0361, 0.1849], ["C", "4c", 0.1036, 0.3276, 0.4369], ["C", "4c", 0.1572, 0.3612, 0.3101], ["H", "4c", 0.0786, 0.9258, 0.0833], ["H", "4c", 0.1075, 0.5594, 0.8406], ["H", "4c", 0.1155, 0.4454, 0.535], ["H", "4c", 0.1807, 0.243, 0.0882], ["H", "4c", 0.2093, 0.5027, 0.3001], ["O", "4c", 0.0549, 0.6871, 0.8372], ["O", "4c", 0.1162, 0.784, 0.6124], ["N", "4c", 0.1444, 0.2154, 0.1889], ["Cl", "4c", 0.1961, 0.2836, 0.8558]], "relaxed_in": "r²SCAN+rVV10", "starting_structure": "a measured one from the Crystallography Open Database"}, "values": {"sites": {"C1": {"Vzz_1e21_V_per_m2": 1.92, "asymmetry": 0.32}, "C2": {"Vzz_1e21_V_per_m2": 3.73, "asymmetry": 0.34}, "C3": {"Vzz_1e21_V_per_m2": 3.37, "asymmetry": 0.78}, "C4": {"Vzz_1e21_V_per_m2": -3.43, "asymmetry": 0.93}, "C5": {"Vzz_1e21_V_per_m2": 3.02, "asymmetry": 0.44}, "C6": {"Vzz_1e21_V_per_m2": -3.79, "asymmetry": 0.92}, "H1": {"Vzz_1e21_V_per_m2": 2.73, "asymmetry": 0.06, "isotope": "2H", "quadrupole_coupling_size_MHz": 0.189, "highest_NQR_line_MHz": 0.145}, "H2": {"Vzz_1e21_V_per_m2": 2.53, "asymmetry": 0.12, "isotope": "2H", "quadrupole_coupling_size_MHz": 0.175, "highest_NQR_line_MHz": 0.137}, "H3": {"Vzz_1e21_V_per_m2": 2.72, "asymmetry": 0.08, "isotope": "2H", "quadrupole_coupling_size_MHz": 0.188, "highest_NQR_line_MHz": 0.145}, "H4": {"Vzz_1e21_V_per_m2": 2.31, "asymmetry": 0.17, "isotope": "2H", "quadrupole_coupling_size_MHz": 0.16, "highest_NQR_line_MHz": 0.126}, "H5": {"Vzz_1e21_V_per_m2": 2.63, "asymmetry": 0.08, "isotope": "2H", "quadrupole_coupling_size_MHz": 0.182, "highest_NQR_line_MHz": 0.14}, "O1": {"Vzz_1e21_V_per_m2": 12.8, "asymmetry": 0.23, "isotope": "17O", "quadrupole_coupling_size_MHz": 7.9, "highest_NQR_line_MHz": 2.34}, "O2": {"Vzz_1e21_V_per_m2": -14.5, "asymmetry": 0.06, "isotope": "17O", "quadrupole_coupling_size_MHz": 9.0, "highest_NQR_line_MHz": 2.7}, "N": {"Vzz_1e21_V_per_m2": 2.02, "asymmetry": 0.45, "isotope": "14N", "quadrupole_coupling_size_MHz": 0.997, "highest_NQR_line_MHz": 0.86}, "Cl": {"Vzz_1e21_V_per_m2": -3.88, "asymmetry": 0.4, "Vzz_axis": "at 90° to the line to its nearest atom, an H", "isotope": "35Cl", "quadrupole_coupling_size_MHz": 7.66, "highest_NQR_line_MHz": 3.93}}}, "ground_state": {"method": "r²SCAN+rVV10", "program": "dft", "energy_above_hull_meV_per_atom": 206, "magnetic_order": "none"}, "notes_on_the_results": {"notes": ["By Löwdin's projections, Cl's p orbital along the axis of Vzz holds 1.96 electrons, and the two across it 1.86 each on average. These counts move charge from anions to cations, so they compare only between sites with like neighbours, and to about 0.03 electron. In our tests an imbalance of under 0.2 electron followed the gradient poorly.", "Where the asymmetry is near 1, Vzz's sign and axis say little."]}, "run_times": {"this_property": ["r²SCAN+rVV10 single point with electric field gradients (30 atoms, 162 k-points): 18 s on 16 vCPUs (AMD EPYC).", "r²SCAN+rVV10 single point (30 atoms, 162 k-points): 24 s on 16 vCPUs (AMD EPYC).", "Together these used 11 vCPU-minutes."]}}